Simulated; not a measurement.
{"formula": "PbTe", "space_group": "Fm-3m", "property": "an insulator's gap by self-consistent GW, with excitons in the screening", "method": {"name": "QSGW with the vertex, starting from the crystal as relaxed in r²SCAN+rVV10", "program": "VASP 6.6.1; our DFT code", "as_run": ["QSGW with the vertex, by VASP on top of our DFT code's G₀W₀, on the structure that r²SCAN+rVV10 relaxed in our DFT code, without spin–orbit coupling or phonons. Starting from HSE06, the levels and orbitals are iterated in both G and the screening, first plainly and then with the attraction between electrons and holes in the screening."], "by_quantity": ["band gap, least direct gap: QSGW with the vertex"], "in_general": "Quasiparticle self-consistent GW, with a vertex that adds the attraction between electrons and holes to its screening, and so removes most of plain QSGW's excess. A like method missed measured gaps by 0.3 eV on average over 101 crystals (Großmann and colleagues, 2025). Spin–orbit coupling and phonons, which both narrow gaps, are left out. Our DFT code calculates the first step and VASP the further cycles. Our own scripts extrapolate the first step in plane waves and k-points, add the cycles' change, corrected for their coarse mesh, and interpolate onto denser bands."}, "notes": ["QSGW with the vertex, by VASP on top of our DFT code's G₀W₀, on the structure that r²SCAN+rVV10 relaxed in our DFT code, without spin–orbit coupling or phonons. Starting from HSE06, the levels and orbitals are iterated in both G and the screening, first plainly and then with the attraction between electrons and holes in the screening.", "The attraction between electrons and holes makes the electrons screen more strongly, and that is what narrows the gap.", "Spin–orbit coupling on Pb and Te can narrow the gap by tenths of an eV or more where their p or d states form a band edge, above all a degenerate one."], "caution": "Some of these results are doubtful; see the notes after them.", "values": {"band_gap_by_QSGW_with_the_vertex_in_eV": 1.21, "least_direct_gap_by_QSGW_with_the_vertex_in_eV": 1.21}, "structure": {"cell": {"a": 6.492}, "sites": [["Pb", "4a", 0, 0, 0], ["Te", "4b", 0.5, 0.5, 0.5]], "relaxed_in": "r²SCAN+rVV10", "starting_structure": "a measured one from the Crystallography Open Database"}, "notes_on_the_results": {"notes": ["Band gap by QSGW with the vertex: 1.21 eV, direct, at L.", "Between the two edge states HSE06 gives a gap of 1.15 eV, one step of GW from it gives 1.29, QSGW gives 1.31 and QSGW with the vertex gives 1.21."], "on_the_method": {"caveats": ["The vertex's step is from 27 k-points, with 10 filled bands and 37 empty ones. The numerical error is about ±0.12 eV, its largest part from interpolating between the mesh's k-points."], "uncertainty_of_the_calculation": {"band gap": "0.12 eV"}}}, "run_times": {"this_calculation": ["Our DFT code, G₀W₀@HSE06 quasiparticle energies with their ground state, 2 runs (2 atoms, 170 bands, 100 eV screening cutoff): 37 s (4×4×4 k-mesh) and 2.3 min (6×6×6 k-mesh) on 4 vCPUs (Intel Xeon).", "Our DFT code, G₀W₀@r²SCAN quasiparticle energies with their ground state, 3 runs (2 atoms, 2×2×2 k-mesh): from 3 s (170 bands, 100 eV screening cutoff) to 2.3 min (1,261 bands, 400 eV screening cutoff) on 4 vCPUs (Intel Xeon), summing to 2.9 min.", "Our DFT code, G₀W₀@r²SCAN quasiparticle energies with their ground state (2 atoms, 2×2×2 k-mesh, 2,301 bands, 600 eV screening cutoff): 10 min on 16 vCPUs (Intel Xeon).", "Our DFT code, r²SCAN+rVV10 single point with band energies (2 atoms, 5×5×5 k-mesh, bands at 17 k-points): 2 s on 4 vCPUs (Intel Xeon)."]}}